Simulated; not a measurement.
{"step": "Si–H + H′₂ → Si–H′ + HH′", "site": "a dangling bond on Si, backed by three Si (a centre of the Pb family)", "place": "1.2 Å into the Si from interface 2, Si(001) under SiO₂", "stack": "SiO₂ on Si(001) (model 2)", "series": ["a molecule that takes the H off one passivated site (at H136, a dangling bond on Si, backed by three Si (a centre of the Pb family)) in a stack of SiO₂ on Si(001) (model 2), by the molecule", "the step X–H + H′₂ → X–H′ + HH′ (X is the site's own atom), at the dangling bonds in a stack of SiO₂ on Si(001) (model 2)"], "model": "The clean cell has 257 atoms and is 12.2 × 12.2 Å in the plane. It repeats 18 Å of Si and 12 Å of amorphous SiO₂, with no vacuum. In the plane the Si has r²SCAN's lattice constant (a = 5.444 Å). The film is one small, fully bonded network of about 2.2 g/cm³, which stands in for the glass. The channel's atoms with one, two and three bonds to O number 5, 4 and 3 at interface 1, and 3, 4 and 5 at interface 2. The cell is one of 48 networks that were annealed by switching bonds under a model of springs, with six H atoms on chosen sorts of site. The learned potential PET-MAD relaxed the lowest, and r²SCAN chose among eight for a low energy, a clean gap, a small field in the channel and a usual density. The cell was aged until 47 anneals and pushes with PET-MAD proposed nothing that r²SCAN put 0.01 eV lower. r²SCAN then relaxed its atoms and its period. A real interface has many local structures, and this is only one.", "method": "Plane-wave PAW DFT in our DFT code, with waves that fade out about a cutoff of 510 eV and end at 561, the one k-point (¼, ¼, ¼) and 0.01 eV of Gaussian smearing. A model of springs sketched routes for this step, with its possible partners and the sides from which they meet. PET-MAD and another learned potential followed those, and proposed 3 routes. The meta-GGA r²SCAN took a single point at each one's top, and relaxed the ends of the lowest 2, with all atoms free in a fixed lattice. It ran a climbing-image nudged elastic band of five inner images on 2 of them, and the one with about the lowest top is given, with a preference for the named bonds and for low ends. The screened hybrid HSE06 then relaxed that route's ends and band again. The values in the double range-separated hybrid HISS are single points on HSE06's structures. The values in r²SCAN+rVV10 and the GGA RPBE are single points on r²SCAN's structures. The periodic images of each stage's fitted dipole are removed by this study's own model of layered dielectrics. Every functional's start, top and end were solved with a search for lower electronic states. This is one step at one site of one model, and another mechanism can be lower. The energies have no vibrations, tunnelling or temperature.", "known_errors": "Against 10 measured activation energies of H₂'s reaction with dangling bonds and of the H's loss, with zero-point terms, HSE06 was 0.35 eV off on average (16% of their size). That missed our marks, but beat predicting no change between like cases. The others' mean misses were: HISS 0.36 eV (17%), r²SCAN 0.39 eV (18%). At the Si and Ge of a channel, its barriers counted from H₂ in the gas were on average 0.33 eV too low (21%), and its energies to free an H atom 0.48 eV too high (18%). Some of the measured barriers count from H₂ dissolved in the oxide, which could move that first error by 0.1 eV (6%) either way. Those are all in Si, SiGe, SiC or SiO₂, and no other material's, passivant's or step's energy was checked. In 162 cases drawn at random, a wider search from another seed found a top over 0.1 eV lower in r²SCAN for 11, by up to 1.05 eV (65% of its barrier). In 124 cases, VASP's r²SCAN barrier on the same structures differed by 0.01 eV on average (0.9%).", "notes": ["In r²SCAN another route's start, with the reactants placed otherwise, lies 0.14 eV under this one's, so the barrier from there is that much higher."], "conventions": "The reaction energy is the end's less the start's. Each is this route's own local minimum, with the reactants or the products side by side, and their lowest form can lie well under it. Atoms keep their numbers in the clean stack, but for added ones and the site's own H, which follow those, and z runs across the layers. Each near atom is given in one periodic image, so a bond may cross the cell's edge. An IAO charge is an atom's charge in our DFT code's intrinsic atomic orbitals.", "bonds_in_HSE06": {"broken": ["Si4–H258", "H259–H260"], "formed": ["Si4–H259", "H258–H260"]}, "barrier_eV": {"HSE06": 2.4, "HISS": 2.61, "r²SCAN": 2.36, "r²SCAN+rVV10": 2.35, "RPBE": 2.23}, "reverse_barrier_eV": {"HSE06": 2.51, "HISS": 2.73, "r²SCAN": 2.5, "r²SCAN+rVV10": 2.5, "RPBE": 2.37}, "reaction_energy_eV": {"HSE06": -0.11, "HISS": -0.12, "r²SCAN": -0.14, "r²SCAN+rVV10": -0.15, "RPBE": -0.14}, "eV over the neutral passivated site alone and H₂ in the gas": {"start": {"HSE06": 0.47, "HISS": 0.43, "r²SCAN": 0.44, "r²SCAN+rVV10": 0.34, "RPBE": 0.76}, "top": {"HSE06": 2.88, "HISS": 3.04, "r²SCAN": 2.79, "r²SCAN+rVV10": 2.69, "RPBE": 3.0}, "end": {"HSE06": 0.36, "HISS": 0.31, "r²SCAN": 0.29, "r²SCAN+rVV10": 0.19, "RPBE": 0.63}}, "agreement_of_the_functionals": {"spread_of_the_barrier": "0.38 eV, or 16% of HSE06's barrier", "all_give_the_reaction_energy_one_sign": true}, "paths": {"HSE06": {"distance_along_it_angstrom": [0.0, 1.61, 3.14, 4.23, 5.64, 6.64, 7.88], "uncorrected_energy_eV": [0.0, 0.33, 2.4, 0.74, 0.01, -0.07, -0.11], "lengths_angstrom": {"Si4–H258": [1.49, 1.5, 1.77, 2.54, 2.82, 2.92, 3.11], "Si4–H259": [3.14, 2.69, 1.7, 1.5, 1.48, 1.49, 1.49], "H258–H260": [2.42, 1.85, 1.06, 0.75, 0.74, 0.74, 0.74], "H259–H260": [0.74, 0.74, 1.04, 1.66, 2.08, 2.3, 2.28]}}, "r²SCAN": {"distance_along_it_angstrom": [0.0, 1.18, 2.32, 3.39, 4.79, 6.33, 7.82], "uncorrected_energy_eV": [0.0, 0.12, 0.74, 2.36, 0.4, -0.09, -0.14], "lengths_angstrom": {"Si4–H258": [1.49, 1.49, 1.51, 1.76, 2.67, 2.93, 3.11], "Si4–H259": [3.16, 2.92, 2.48, 1.7, 1.49, 1.48, 1.49], "H258–H260": [2.41, 1.99, 1.7, 1.07, 0.74, 0.74, 0.74], "H259–H260": [0.74, 0.74, 0.74, 1.03, 1.8, 2.19, 2.29]}}}, "hydrogen's_vibrations_in_r²SCAN": {"moving_atoms_with_all_others_held": ["H258", "H259", "H260"], "harmonic_modes_per_cm": {"start": [136, 230, 499, 514, 608, 665, 683, 2161, 4369], "top": ["1565i", 366, 503, 571, 1087, 1156, 1435, 1867, 1959], "end": [240, 305, 463, 465, 585, 643, 690, 2173, 4438]}, "zero_point_energy_to_add_eV": {"barrier": {"H": -0.057, "D": -0.04}, "reverse_barrier": {"H": -0.066, "D": -0.046}, "reaction_energy": {"H": 0.008, "D": 0.006}}}, "rates": {"about": "Estimates as (kT/h) exp(−barrier/kT), with any zero-point term above, and with no entropy or tunnelling. They are for atoms that already lie as at that end, so the supply of a reactant isn't in them. A barrier under 0.15 eV has none, nor has a path with no top between its ends, or an end that is held or that lies over a dip. The isotope ratio is from the harmonic partition functions of the modes above. An error of 0.1 eV is a factor of 18 at 125 °C, and of 6 at 400 °C.", "forward at 125 °C": {"log10_per_second": {"HSE06": -16.7, "HISS": -19.4, "r²SCAN": -16.2, "r²SCAN+rVV10": -16.1, "RPBE": -14.6}, "spread_in_decades": 4.8, "rate_over_that_with_D_for_every_moving_H": 2.9}, "forward at 400 °C": {"log10_per_second": {"HSE06": -4.4, "HISS": -6.0, "r²SCAN": -4.1, "r²SCAN+rVV10": -4.0, "RPBE": -3.1}, "spread_in_decades": 2.9, "rate_over_that_with_D_for_every_moving_H": 2.3}, "reverse at 125 °C": {"log10_per_second": {"HSE06": -18.0, "HISS": -20.8, "r²SCAN": -17.9, "r²SCAN+rVV10": -17.9, "RPBE": -16.2}, "spread_in_decades": 4.6, "rate_over_that_with_D_for_every_moving_H": 3.0}, "reverse at 400 °C": {"log10_per_second": {"HSE06": -5.2, "HISS": -6.8, "r²SCAN": -5.1, "r²SCAN+rVV10": -5.1, "RPBE": -4.1}, "spread_in_decades": 2.7, "rate_over_that_with_D_for_every_moving_H": 2.4}}, "electrons_in_HSE06": {"gap of Si, eV": 1.13, "start": {"iao_charges": {"H258": -0.09, "H259": -0.04, "H260": 0.06, "Si4": 0.0}}, "top": {"iao_charges": {"H258": -0.16, "H259": -0.13, "H260": 0.15, "Si4": 0.23}}, "end": {"iao_charges": {"H258": 0.01, "H259": -0.1, "H260": 0.0, "Si4": 0.01}}}, "ends_in_HSE06": {"start": [{"atom": "H258", "bonds_angstrom": {"Si4": 1.488}}, {"atom": "H259", "bonds_angstrom": {"H260": 0.745}}, {"atom": "H260", "bonds_angstrom": {"H259": 0.745}}, {"atom": "Si4", "bonds_angstrom": {"H258": 1.488, "Si135": 2.277, "Si15": 2.313, "Si17": 2.329}, "bond_angles_degrees": [100.3, 104.6, 105.6, 108.0, 117.8, 119.7]}], "end": [{"atom": "H258", "bonds_angstrom": {"H260": 0.741}}, {"atom": "H259", "bonds_angstrom": {"Si4": 1.486}}, {"atom": "H260", "bonds_angstrom": {"H258": 0.741}}, {"atom": "Si4", "bonds_angstrom": {"H259": 1.486, "Si135": 2.276, "Si15": 2.309, "Si17": 2.321}, "bond_angles_degrees": [100.0, 103.2, 104.9, 108.7, 118.6, 120.0]}]}, "near_atoms_in_HSE06_angstrom": {"start": {"H260": [0.42, -2.06, -0.28], "H259": [0.99, -2.35, 0.09], "H258": [0.02, 0.2, 0.52], "Si4": [1.41, 0.72, 0.58], "O181": [-1.55, -1.79, 0.57], "Si8": [-2.61, -0.61, 0.18], "O199": [-2.3, -0.27, -1.39], "Si135": [2.27, 0.68, -1.53], "Si13": [-2.38, 1.32, 1.64], "O242": [1.93, -0.69, -2.32], "Si17": [2.66, -0.98, 1.57], "Si12": [-1.03, -2.65, 1.85], "Si15": [1.24, 2.73, 1.71], "Si23": [0.85, -1.71, 2.97], "Si24": [-0.55, 1.98, 3.02], "O188": [1.84, 1.94, -2.47], "H143": [0.06, 1.71, -3.36], "Si165": [2.29, -2.29, -2.26], "O257": [0.89, -3.12, -2.36], "O205": [-0.73, 3.76, -0.79], "Si124": [-2.67, -0.75, -2.89], "O195": [3.86, 0.83, -1.27], "O228": [-1.44, -1.41, -3.7], "Si151": [0.59, 4.23, 0.02], "Si173": [3.55, -2.45, -0.13], "O142": [-0.66, 1.46, -3.94], "O212": [-0.58, -4.12, 1.28], "O208": [-2.45, 2.74, -2.41], "Si160": [-2.19, 1.94, -3.77], "Si16": [3.8, -4.35, 1.29]}, "top, those over 0.1 Å from the start": {"H260": [0.0, 0.0, 0.0], "H259": [0.65, -0.81, 0.1], "H258": [-0.26, 1.03, 0.01], "Si4": [1.41, 0.67, 0.49], "O257": [0.83, -3.1, -2.28]}, "end, those over 0.1 Å from the start": {"H260": [-0.43, 0.78, -1.58], "H259": [0.07, 0.16, 0.56], "H258": [-0.19, 1.36, -1.96], "O181": [-1.46, -1.78, 0.5], "O199": [-2.43, -0.27, -1.38], "O188": [2.04, 1.91, -2.49], "H143": [-0.56, 0.62, -4.15], "O257": [0.83, -3.11, -2.21], "Si124": [-2.79, -0.72, -2.89], "O195": [3.92, 0.7, -1.19], "O228": [-1.49, -1.23, -3.72], "O142": [-0.85, 1.51, -4.35], "O208": [-2.34, 2.72, -2.46], "Si160": [-2.33, 1.96, -3.88]}}, "other_routes_in_r²SCAN": ["Its top lies 0.01 eV over the given one's."], "run_times": ["r²SCAN relaxation in our DFT code (257 atoms): 65 s on 16 vCPUs (AMD EPYC).", "r²SCAN single point with a search for lower states in our DFT code, 4 runs (257 to 259 atoms): 113 to 316 s each on 16 vCPUs (AMD EPYC, AMD EPYC 9755, Intel Xeon).", "sketches of the reaction's routes from a model of springs: 4 s on 2 vCPUs (AMD EPYC).", "searches for saddles and their ends with a learned potential, and not DFT (259 atoms): 53 s on one shared H100.", "r²SCAN single point in our DFT code, 3 runs (259 atoms): 60 to 201 s each on 16 vCPUs (Intel Xeon, Intel Xeon 6975P-C).", "r²SCAN relaxation of a reaction's end in our DFT code, 4 runs (259 atoms): 235 to 617 s each on 16 vCPUs (AMD EPYC 9755, Intel Xeon).", "search of the reaction's routes with the learned potential PET-MAD (259 atoms): 753 s on 16 vCPUs (Intel Xeon).", "r²SCAN elastic band in our DFT code, 2 runs (259 atoms): 1,096 to 1,733 s each on 16 vCPUs (AMD EPYC, Intel Xeon).", "HSE06 relaxation in our DFT code (257 atoms): 22 s on one H200.", "HSE06 single point with a search for lower states in our DFT code (257 atoms): 37 s on one H200.", "HSE06 relaxation of a reaction's end in our DFT code, 2 runs (259 atoms): 658 to 745 s each on 16 vCPUs (Intel Xeon).", "HSE06 elastic band in our DFT code (259 atoms): 4,266 s on 32 vCPUs (Intel Xeon).", "HSE06 single point with a search for lower states in our DFT code, 3 runs (259 atoms): 34 s each on one H100.", "HISS single point with a search for lower states in our DFT code, 3 runs (259 atoms): 49 s each on one H100.", "HISS single point with a search for lower states in our DFT code (257 atoms): 46 s on one H200.", "RPBE single point with a search for lower states in our DFT code, 4 runs (257 to 259 atoms): 91 to 210 s each on 16 vCPUs (AMD EPYC, AMD EPYC 9755, Intel Xeon).", "r²SCAN+rVV10 single point with a search for lower states in our DFT code, 4 runs (257 to 259 atoms): 117 to 672 s each on 16 vCPUs (AMD EPYC, Intel Xeon).", "r²SCAN displacements of hydrogen in our DFT code, 3 runs (259 atoms): 717 to 1,243 s each on 16 vCPUs (Intel Xeon)."]}